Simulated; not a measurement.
{"formula": "Y2AgF7", "space_group": "R-3m", "property": "relaxed structure and formation energy", "method": {"name": "r²SCAN", "program": "dft", "known_error": "On oxides and halides in our tests, it missed measured formation enthalpies by 0.07 eV per atom and volumes by 1% on average. Its competing phases and elements may have used any of our builds. Put on one zero, their energies agreed within 0.13 meV per atom in nine of ten, but about one magnetic run in fifty ended in another state."}, "notes": ["A learned potential took the relaxation's first steps, and DFT finished it. No distortion of lower symmetry was looked for, except any that an order of spins or orbitals brings, so the crystal may be unstable against one.", "The hull is built from a list of measured and predicted phases of these elements, in the same method. Most of those were relaxed by a learned potential and then loosely by DFT, which in a few left the potential's cell as it was.", "In our tests the cohesive energies of 22 transition metals missed by 0.4 eV per atom on average, and a compound carries its elements' errors in proportion.", "A label such as F1 counts that element's sites, in the structure's order.", "The formation energy is relative to fcc Ag, hcp Y (ferromagnetic in r²SCAN, unlike the real metal; the moments lower that metal by about 40 meV per Y atom) and F₂ molecules.", "Our list of phases has no other structure of this formula, so none was compared.", "r²SCAN puts Cu's and Ag's filled d levels too high, so such a compound's gap is typically 1 to 2 eV too narrow, and can close."], "values": {"formation_energy_eV_per_atom": -3.762, "energy_above_hull_meV_per_atom": 64, "cohesive_energy_eV_per_atom": 5.49, "band_gap_eV": 3.13, "gap_is_direct": true, "least_direct_gap_eV": 3.13, "density_g_per_cm3": 4.76, "volume_Å3_per_atom": 14.59, "magnetic_order": "none", "dimensions_of_bonding": 3, "is_polar": false, "nearest_neighbours_Å": {"Y–F": 2.15, "Ag–F": 2.53}, "neighbours": {"Ag": "8 F (6 at 2.53 and 2 at 2.77 Å)", "Y": "8 F (1 at 2.15, 1 at 2.18 and 6 at 2.32 Å)", "F1": "2 Y at 2.18 Å (180° apart)", "F2": "3 Y at 2.32 Å and 1 Ag at 2.77 Å", "F3": "3 Y at 2.32 Å", "F4": "1 Y at 2.15 Å and 3 Ag at 2.53 Å"}, "shortest_distances_of_other_pairs_Å": {"Ag–Ag": 3.94, "Y–Y": 3.94, "Ag–Y": 3.97}, "lowest_mixture_of_other_formulas": [{"formula": "YAgF4", "space_group": "Pnma", "share_of_atoms": 0.6, "formation_energy_eV_per_atom": -3.386, "structure_is_by_analogy": true}, {"formula": "YF3", "space_group": "Pnma", "share_of_atoms": 0.4, "formation_energy_eV_per_atom": -4.486, "structure_is_from": "the Materials Project"}], "energy_above_that_mixture_meV_per_atom": 64}, "structure": {"cell": {"a": 3.937, "c": 32.615}, "sites": [["Ag", "3a", 0, 0, 0], ["Y", "6c", 0, 0, 0.4331], ["F", "3b", 0, 0, 0.5], ["F", "6c", 0, 0, 0.0848], ["F", "6c", 0, 0, 0.2194], ["F", "6c", 0, 0, 0.3672]], "relaxed_in": "r²SCAN", "before_relaxation": {"source": "a calculated one, made by putting other elements into a structure from the Materials Project or the Crystallography Open Database and relaxing it with the learned potential PET-OMat", "space_group": "R-3m", "cell": {"a": 3.98, "c": 33.185}, "sites": [["Ag", "3a", 0, 0, 0], ["Y", "6c", 0, 0, 0.4338], ["F", "3b", 0, 0, 0.5], ["F", "6c", 0, 0, 0.0863], ["F", "6c", 0, 0, 0.2193], ["F", "6c", 0, 0, 0.3686]]}}, "notes_on_the_results": {"notes": ["Through its 8 F, Ag shares edges with 6 Ag and 6 Y. Through its 8 F, Y shares edges with 3 Ag and 6 Y, and a corner with 1 Y.", "No moments survive from a start with parallel spins.", "The band gap is direct, at Γ. The valence bands are as high at the zone-boundary point k = (0, 0, 1.5), to within 0.01 eV. Here k is in the reciprocal axes of the conventional cell."]}, "run_times": {"relaxation_and_ground_state": ["The learned potential PET-MAD, first guess at the structure, which DFT may not use (10 atoms): 11 s on 4 vCPUs (Intel Xeon).", "r²SCAN single point (10 atoms, 100 k-points, spin-polarised): 9 s on 4 vCPUs (AMD EPYC).", "r²SCAN relaxation (10 atoms, 100 k-points, 7 steps): 10 s on 4 vCPUs (AMD EPYC).", "r²SCAN relaxation (10 atoms, 338 k-points, 2 steps): 5 s on 16 vCPUs (AMD EPYC).", "r²SCAN single point with band energies, 2 runs (10 atoms, 100 k-points): 7 s (bands at 13 k-points) and 13 s (bands at 59 k-points) on 4 vCPUs (AMD EPYC).", "Together these used 4.7 vCPU-minutes."]}}